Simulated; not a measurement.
{"material": "amorphous Si₅₈Mg₄₂ oxide", "nominal_atomic_percent": {"Mg": 16.28, "O": 61.24, "Si": 22.48}, "how_its_cells_were_made": "The learned potential PET-MAD-S 1.6 cooled 6 melts of about 98 atoms (starting temperature 3600 to 4200 K) at 78 to 93 K/ps, with its pressure corrected to DFT's, to 45% of their starting temperature, and then to 300 K in a few ps. VASP, in r²SCAN+rVV10 without spin, then relaxed each glass's atoms and volume at 0 K. Springs kept the hot anions from pairing. So fast a quench leaves more disorder than a real glass has, and the composition may really crystallise or unmix.", "cell": "Number 3 of 6. One cell's values scatter about the glass's.", "atoms_in_the_cell": {"Mg": 16, "O": 60, "Si": 22}, "structure": {"method": "A learned potential's quench, last relaxed in r²SCAN+rVV10 by our DFT code.", "cubic_cell_side_angstrom": 10.707, "positions_angstrom": {"Mg": [[6.3, 4.09, 9.55], [2.77, 5.14, 1.86], [7.27, 8.9, 0.34], [8.89, 7.67, 8.28], [2.83, 0.24, 7.31], [5.15, 8.25, 8.71], [3.32, 5.47, 5.14], [4.13, 1.05, 5.04], [6.51, 1.81, 3.53], [4.17, 3.02, 7.85], [7.34, 9.97, 3.85], [8.56, 7.61, 2.56], [10.14, 3.81, 0.51], [6.55, 6.27, 6.41], [1.79, 7.66, 7.31], [8.66, 1.6, 0.46]], "O": [[6.52, 3.85, 2.88], [3.23, 1.35, 8.87], [10.67, 0.26, 3.39], [3.81, 9.91, 5.96], [7.16, 4.94, 7.89], [9.96, 2.34, 1.9], [8.34, 7.12, 6.44], [3.0, 7.38, 5.65], [10.37, 2.18, 10.11], [5.31, 10.34, 9.16], [8.04, 5.88, 1.99], [1.65, 6.1, 3.77], [5.0, 6.81, 2.26], [0.82, 3.62, 5.16], [6.77, 8.78, 2.31], [0.87, 4.82, 1.62], [7.15, 2.81, 6.38], [3.34, 7.26, 8.63], [0.11, 6.96, 8.17], [2.34, 1.59, 5.97], [2.47, 0.46, 2.43], [0.71, 7.4, 10.66], [4.97, 1.46, 6.86], [9.85, 4.77, 3.67], [9.08, 8.43, 0.83], [7.32, 8.79, 8.89], [1.76, 5.28, 9.4], [7.37, 0.53, 7.68], [9.13, 4.42, 6.09], [4.15, 9.2, 1.83], [0.18, 7.66, 5.42], [8.09, 0.79, 2.74], [1.63, 8.95, 3.48], [5.01, 0.54, 3.14], [4.31, 0.85, 0.58], [6.76, 0.55, 5.13], [5.38, 7.84, 6.8], [10.17, 9.38, 9.42], [8.7, 8.67, 4.31], [5.74, 7.6, 10.51], [5.98, 5.04, 0.58], [5.56, 2.32, 9.43], [7.92, 3.49, 0.58], [7.59, 0.14, 10.41], [10.5, 7.15, 2.86], [9.86, 5.32, 10.02], [1.45, 9.57, 7.63], [5.08, 2.71, 4.53], [3.83, 4.59, 3.29], [10.35, 0.8, 7.84], [5.47, 5.33, 5.07], [0.66, 9.76, 1.12], [3.61, 6.01, 0.29], [5.14, 8.43, 4.29], [8.91, 2.98, 8.27], [9.58, 9.24, 6.93], [2.97, 4.09, 6.54], [4.42, 4.76, 8.88], [0.83, 3.04, 7.72], [9.34, 2.29, 4.5]], "Si": [[9.55, 1.43, 3.11], [6.53, 1.31, 6.52], [9.31, 8.17, 5.71], [5.14, 6.44, 0.69], [10.65, 9.95, 7.96], [4.0, 0.13, 1.97], [7.26, 4.58, 1.57], [0.27, 5.56, 2.87], [4.3, 8.41, 5.71], [10.36, 2.27, 8.53], [9.95, 3.73, 4.9], [10.52, 8.73, 0.19], [0.96, 7.61, 4.01], [1.15, 10.24, 2.58], [8.09, 3.82, 7.19], [3.29, 5.8, 9.32], [5.24, 8.36, 2.69], [4.57, 1.09, 9.7], [1.75, 3.03, 6.36], [7.0, 10.4, 8.98], [5.24, 4.17, 3.96], [0.38, 6.18, 9.56]]}}, "density": {"method": "The volume that VASP's r²SCAN+rVV10 gave after the learned potential's quench.", "known_error": "It was 4% from the measured density (root mean square) in 45 oxide glasses and dense films.", "g_per_cm3": 2.66}, "thermal_conductivity": {"method": "Calculated by the harmonic theory of Allen and Feldman, in r²SCAN+rVV10 without spin, by our plane-wave PAW DFT code. That relaxed the cell's atoms again at its volume, to 0.003 eV/Å, and found its force constants by perturbation theory, at 500 eV and Γ. They were interpolated to 4×4×4 wavevectors, with the long-ranged forces of the Born charges. A mode's diffusivity sums its couplings to the others by the heat flux, and we gave that sum's delta function a Gaussian's standard deviation of 1.4 meV, which is four spacings of the lower half of the modes. The modes have Bose–Einstein statistics, and the structure is frozen at every temperature. Anharmonicity, the long free paths of sound waves, any electrons' heat and a film's interfaces are left out.", "known_error": "It usually reads low, and it failed its check on films. For about 55 bulk oxide glasses at room temperature, it gave a median 0.8 of the measured value, and 0.65 to 1.1 for eight in ten. About a quarter of those were measured as diffusivities, which we multiplied by our own heat capacities. For 19 oxide and nitride films the median was 0.8 too, but that range was 0.5 to 1.6, and it predicted the changes between one laboratory's films no better than assuming none. In–Zn and In–Ga–Zn oxides read 0.45 to 0.75, and no oxide of Hf or Zr could be checked. Other temperatures are nearly unchecked, and the cold values can be much lower still, as Si₃N₄'s was at 100 K.", "at_300_k_w_per_m_k": 1.08, "along_x_y_and_z_at_300_k_w_per_m_k": [1.0, 1.06, 1.18], "by_temperature_w_per_m_k": {"100 K": 0.517, "150 K": 0.746, "200 K": 0.901, "250 K": 1.01, "300 K": 1.08, "400 K": 1.18, "500 K": 1.24, "600 K": 1.28}}, "dielectric_response": {"method": "Perturbation theory in r²SCAN+rVV10 by our DFT code, on a shifted 2×2×2 mesh, with the ions' part from the harmonic modes at Γ. One soft mode can dominate that part in a cell.", "known_error": "These weren't themselves checked against measurements. In 356 oxide cells both constants were a median 2% above those of a method in VASP, whose static constant erred by about 25% against measured oxides. That one was 1.6 to 1.8 times too high for five of nine films with much La or Zr, and only 0.4 to 0.6 of the four highest measured constants, those of Nb₂O₅, SrTa₂O₆, LaLuO₃ and a bismuth borate.", "electronic_dielectric_constant": 2.47, "static_dielectric_constant": 6.57, "mean_born_charges_e": {"Mg": 2.04, "O": -1.68, "Si": 3.1}}, "run_times": ["r²SCAN+rVV10 relaxation, perturbation theory with a field and Allen–Feldman sums in our DFT code (98 atoms): 435 s on 16 vCPUs (AMD EPYC)."]}